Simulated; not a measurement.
{"formula": "Na2SiO2(OH)2·4H2O", "space_group": "P-1", "property": "point defect", "of": {"defect": "H vacancy", "site": ["H", "2i", 0.2821, 0.9181, 0.4399]}, "method": {"name": "r²SCAN+rVV10 supercell at one k-point, searched from several starting structures in PBEsol, corrected for its size, and set against HSE06's band edges", "program": "VASP 6.6.1, with our DFT code for the band edges and the permittivity, and pydefect 0.10.1 for the correction"}, "notes": ["The remaining notes are on the crystal's structure and ground state.", "The gap in r²SCAN+rVV10 is typically 20 to 30% too narrow, by our tests."], "caution": "Some of these results are doubtful; see the notes after them.", "values": {"host_band_gap_eV": 6.41, "stable_charges": [1, 0, -1], "transition_levels": [{"charges": "+1/0", "above_valence_band_eV": 1.24, "below_conduction_band_eV": 5.16}, {"charges": "0/-1", "above_valence_band_eV": 2.08, "below_conduction_band_eV": 4.33}], "formation_energy_with_fermi_level_at_valence_band_top_eV": {"+1": 0.83, "0": 2.07, "-1": 4.15}, "formation_energy_with_fermi_level_in_mid_gap_eV": 0.95, "growth_for_these_energies": {"favours_the_defect": "most", "chemical_potentials_from_elements_at_0_K_eV": {"H": -1.08}, "in_equilibrium_with": ["O₂ gas at 1000 K and 1 bar", "solid Na₂SiO₃ from the Materials Project", "solid Na₂SiO₂(OH)₂·5H₂O from the Materials Project"]}, "opposite_growth": {"chemical_potentials_from_elements_at_0_K_eV": {"H": -0.71}, "in_equilibrium_with": ["H₂ gas at 1000 K and 1 bar"], "adds_to_formation_energy_eV": 0.37}, "unpaired_electrons": {"+1": 0, "0": 1, "-1": 0}, "capture_of_a_carrier": {"charge_before": 0, "captures": "electron", "zero_phonon_line_eV": 4.33, "relaxation_energy_eV": 1.5, "mean_phonon_energy_meV": 142, "huang_rhys_factor": null, "classical_barrier_to_nonradiative_capture_eV": 1.34, "emission_peak_if_radiative_eV": 2.83, "emission_width_at_300_K_eV": 1.09}}, "structure": {"cell": {"a": 6.593, "b": 7.843, "c": 8.425, "alpha": 108.71, "beta": 98.05, "gamma": 105.1}, "sites": [["Na", "2i", 0.129, 0.3133, 0.1612], ["Na", "2i", 0.3168, 0.5429, 0.6502], ["H", "2i", 0.0062, 0.8437, 0.2143], ["H", "2i", 0.0703, 0.7697, 0.5797], ["H", "2i", 0.1395, 0.1671, 0.4131], ["H", "2i", 0.1533, 0.469, 0.8915], ["H", "2i", 0.2488, 0.1908, 0.8454], ["H", "2i", 0.2821, 0.9181, 0.4399], ["H", "2i", 0.2912, 0.6869, 0.9879], ["H", "2i", 0.3846, 0.6795, 0.4051], ["H", "2i", 0.422, 0.139, 0.0422], ["H", "2i", 0.4586, 0.68, 0.2385], ["Si", "2i", 0.4699, 0.0359, 0.2667], ["O", "2i", 0.0868, 0.2745, 0.4215], ["O", "2i", 0.1286, 0.2398, 0.8729], ["O", "2i", 0.1722, 0.5959, 0.8868], ["O", "2i", 0.2598, 0.9761, 0.3511], ["O", "2i", 0.3254, 0.8167, 0.5766], ["O", "2i", 0.3847, 0.1541, 0.1551], ["O", "2i", 0.4198, 0.5964, 0.3032], ["O", "2i", 0.4876, 0.1483, 0.857]], "relaxed_in": "r²SCAN+rVV10", "starting_structure": "a calculated one from the Materials Project"}, "ground_state": {"method": "r²SCAN+rVV10", "program": "our DFT code", "energy_above_hull_meV_per_atom": 3, "magnetic_order": "none"}, "notes_on_the_results": {"notes": ["Charges from +1 to −1 were calculated, in a supercell of 126 atoms whose images lie 9.5 Å apart. There, at one mean-value k-point, away from Γ, VASP relaxed seven defect structures with PBEsol, and then, with r²SCAN+rVV10, the best at each charge that the defect held. A relaxation stops, often at its first step in the second functional, once it is predicted to gain under 4 meV more in the first or 8 meV in the second, and that gain is counted. One that runs out of steps may have up to 50 meV left. The size correction (after Kumagai and Oba) uses a static permittivity of 4.3 to 5.3 by axis. Of three sites it is on the one that is lowest at a charge of −1, by 0.43 and 0.52 eV in PBEsol. Its other charges were started only there, and on another site its levels may differ. Of the ten sites that H has, only three were calculated.", "Aligned by the mean electrostatic potential, HSE06's valence-band top lies 0.78 eV below r²SCAN+rVV10's, and its conduction-band bottom 0.47 eV above r²SCAN+rVV10's, whose gap is 5.16 eV with the supercell's settings. Unless it is said below, a deep level stays put while those edges move, so its depth changes by that edge's shift.", "At a charge of −1, its nearest O (at first 1.01 Å away) moves about 0.2 Å outwards. At a charge of 0, with one unpaired electron and 84% of the atoms' spin on two O, its nearest O (at first 1.01 Å away) moves by under 0.05 Å on average. At a charge of +1, its nearest O (at first 1.01 Å away) moves about 0.35 Å inwards, and two O have formed a bond of 1.49 Å.", "These energies put the crystal 3 meV per atom above its competing phases of other formulas, which is within the functional's error, so it is taken as level with them, which narrows the chemical potentials' range or fixes them.", "At a charge of 0 the defect can capture an electron from the conduction-band bottom, which frees 4.33 eV. The atoms then move, by 3.7 amu^½ Å in mass-weighted distance, and give 1.50 eV to phonons, so the emission peaks at 2.83 eV. Of that relaxation, 0.45 eV is the correction for the cell's size, mostly for the ions' polarisation beyond it. The motion and its forces are only those within the cell. By the forces that set off that motion, the phonons' mean energy is 142 meV, and so the Huang–Rhys factor is 11. That makes the band 1.08 eV wide at half its height in the cold, and 1.09 eV at 300 K. The two states' parabolas cross 1.3 eV up, which is the classical barrier to capture without light. Any error in HSE06's gap passes into these energies. Stiff modes rule the phonons' mean energy, and far softer ones the atoms' motion, so that Huang–Rhys factor can't be trusted. In our tests in GaN, this method's emission peaks were 0.15 to 0.9 eV too low.", "H₂ and O₂ are taken as no richer than at 1000 K and 1 bar, and all else is at 0 K. With the Fermi level less than 2.25 eV below the conduction-band bottom its energy is below zero, so it would form until it had pushed the Fermi level back.", "By this method, the last hole at a charge of +1 is bound hardly more deeply, if at all, than one that traps itself in the perfect crystal, which gains 1.41 eV with its self-interaction avoided. So it may belong or pass to the host, and that charge may not be stable. HSE06 often makes so wide a gap too narrow, by a few tenths of an eV or, in the widest, by over 2 eV, so levels may lie further from one edge or both than is given, and one just inside the true gap may be missed. The edges' error also passes into the formation energies of charged states, and of those with a shallow or localised carrier."], "on_the_method": {"known_error": "This sort of defect wasn't checked systematically, but donors' levels deeper than 0.1 eV were 0.4 eV from measured ones on average, and anion vacancies' 0.6 eV; formation energies were 0.5 eV off for Schottky and Frenkel pairs, nearly all in halides, and a like calculation of neutral oxygen vacancies was 0.8 eV off."}}, "run_times": {"this_property": ["Our DFT code, r²SCAN single point, 2 runs (42 atoms): 7 s (36 k-points) and 17 s (120 k-points) on 16 vCPUs (AMD EPYC).", "Our DFT code, r²SCAN single point with band energies, 2 runs (42 atoms, 36 k-points): 11 s (bands at 30 k-points) and 21 s (bands at 145 k-points) on 16 vCPUs (AMD EPYC).", "Our DFT code, HSE06 single point with band energies (42 atoms, 18 k-points, bands at 1 k-point): 1.7 min on 16 vCPUs (AMD EPYC).", "Our DFT code, r²SCAN single point with band energies (42 atoms, 60 k-points, bands at 4 k-points): 26 s on 16 vCPUs (AMD EPYC).", "Our DFT code, r²SCAN DFPT Γ-point phonons, permittivity and Born charges with their ground state (42 atoms, 36 k-points, further k-points of its own for the field's response): 87 s on 16 vCPUs (AMD EPYC).", "pydefect, finite-size charge corrections, 9 runs: 2 to 4 s each on 4 vCPUs, summing to 27 s.", "Its runs, timed or not, include those on the perfect crystal, and any on an element, but not those behind its hull of competing phases."]}}